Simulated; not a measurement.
{"title": "C(CH₃)₃* → H* + CH₂C(CH₃)₂(g), at the two atoms of one dimer (As–C(CH₃)₃ and bare As) on GaAs(001)-β2(2×4)", "sort": "β-hydride elimination", "process": "epitaxy on GaAs from the vapour, or its doping, pretreatment or contamination", "equation": "C(CH₃)₃* → H* + CH₂C(CH₃)₂(g)", "surface": "GaAs(001)-β2(2×4): two As dimers on top and one in a trench. It is clean but for the reacting site. The site is the two atoms of one dimer (As and As), of which the first bears C(CH₃)₃ and the second nothing. That dimer is a top one. In the equation, * marks a group on the surface.", "series": [{"series": "β-hydride elimination, as the reaction changes (crystal: GaAs; face: (001)-β2(2×4); cover of the other sites: none; site: the two atoms of one dimer; other atom's group: nothing)", "what_changes": "the reaction", "here": "C(CH₃)₃* → H* + CH₂C(CH₃)₂(g), at the two atoms of one dimer (As–C(CH₃)₃ and bare As)"}, {"series": "β-hydride elimination, as the face changes (reaction: C(CH₃)₃* → H* + CH₂C(CH₃)₂(g); crystal: GaAs; cover of the other sites: none; other atom's group: nothing)", "what_changes": "the face", "here": "(001)-β2(2×4), at the two atoms of one dimer (As–C(CH₃)₃ and bare As)"}, {"series": "β-hydride elimination, as the crystal changes (reaction: C(CH₃)₃* → H* + CH₂C(CH₃)₂(g); face: (001)-β2(2×4); cover of the other sites: none; other atom's group: nothing; at the two atoms of one dimer (As–C(CH₃)₃ and bare As))", "what_changes": "the crystal", "here": "GaAs"}, {"series": "β-hydride elimination, as the site changes (reaction: C(CH₃)₃* → H* + CH₂C(CH₃)₂(g); crystal: GaAs; face: (001)-β2(2×4); cover of the other sites: none; other atom's group: nothing)", "what_changes": "the site", "here": "at the two atoms of one dimer (As–C(CH₃)₃ and bare As)"}], "method": {"slab": "The slab has 7 atomic layers, and was built at the bulk's r²SCAN+rVV10 lattice constants. Its lowest two layers are held, as is the underside's ending of H on three dangling bonds in four. The top's reconstruction and cover were chosen, and weren't tested against others. For this record DFT relaxed all but the 56 held atoms of the slab's 137 (Ga₄₄As₅₆C₄H₃₃), in a periodic cell of 15.97 by 15.97 Å at 90° (2.55 nm²) that is 27.5 Å high.", "dft": "Plane-wave PAW DFT in our DFT code, with a cutoff of 510 eV (around which the plane waves fade out), the single k-point (0.25, 0.25), Gaussian smearing of 0.02 eV and a dipole correction. Each gas is one molecule in a box, at the same cutoff. Structures were converged on r²SCAN+rVV10's own forces, to 0.03 eV/Å unless a doubt says otherwise, by our optimiser, in which a learned potential only chooses the next point. Each energy is then a single point with a search for lower electronic states, magnetic ones included. The values in HSE06-D3(BJ), rev-vdW-DF2 and RPBE are such single points on r²SCAN+rVV10's structures, and not those methods' own minima or saddles. RPBE has no dispersion term, so can put a state that dispersion binds, as it does a large adsorbed molecule, far too high.", "search": "Paths were searched with the potential PET-MAD (PET-MAD-S 1.6, learned from r²SCAN without spin), with D3(BJ) added. From 12 choices of reacting atoms it relaxed 97 poses with the bonds half made, tried to climb from 16 of them to saddles, and drove the bonds from 10 other starts, and found 6 paths, repeats included. The choices were of these sorts: the group's β H atom goes to the As atom that bore the alkyl; the group's β H atom goes to a surface As atom that is bonded to its site; the group's β H atom goes to a surface Ga atom that is bonded to its site; the group's β H atom goes to a surface As atom that is two bonds from its site. 3 of the lowest paths were then tried in DFT. The record gives one that runs downhill from the gas if there is one, and otherwise the lowest, preferring those without side reactions. Each saddle has a negative curvature in DFT, and was followed down on both sides. A lower path, or another reaction altogether, may exist.", "zero_point_terms": "They are harmonic, from the vibrations of 17 atoms at and around the reacting bonds, with all the others held. Each is for r²SCAN+rVV10's own states, and needn't suit a method whose value is between others.", "warnings": "The optimiser's points go through the program's interface for dynamics, which can warn of a trajectory's energy whenever the search jumps to an unrelated structure. A real change of electronic state at a given structure shows against its single point, and is then listed as a doubt."}, "known_errors": ["Too few measurements were found to check this sort of step. Against 2 barriers to ethylene's leaving from ethyl groups on Si(001), with and without Ge, with zero-point terms added and the lowest of our mechanisms for each, r²SCAN+rVV10 was off by 0.06 eV on average (3% of their mean size), and too high in 1. On the same structures the error was 0.17 eV (9%) in HSE06-D3(BJ), 0.16 eV (8%) in rev-vdW-DF2, 0.59 eV (31%) in RPBE. Both references rest on desorption peaks with an assumed prefactor, and are uncertain by about 15%.", "In 94 random steps of this kind, a second search with two to four times the tries found a path more than 0.1 eV lower, or one with no barrier, in 6, where barriers averaged 1.0 eV. Six slower ones hadn't ended, and neither search can find a mechanism that wasn't among its routes.", "On our structures, mostly of non-metals, VASP's single points repeated 133 of r²SCAN+rVV10's barriers to 0.008 eV on average (1% of their mean size), and 159 reaction energies to 0.012 eV (1%). A finer k-mesh moved such values by under 0.01 eV on average (under 1%), and by 0.17 eV at most.", "Energies are electronic ones, extrapolated to no smearing, with no zero-point, thermal or entropy terms and no spin–orbit coupling. They hold for this slab and coverage, and the slab's size wasn't varied for this case."], "doubts": ["Some of these results are doubtful; see the notes after them."], "reacting_bonds": {"site_and_mechanism": "the group's β H atom goes to the As atom that bore the alkyl", "bonds_to_form": ["H128–As4"], "bonds_to_break": ["C126–H128", "As4–C125"], "bonds_free_to_break_or_stay": ["As4–C126"]}, "outcome": "One saddle was found on the path.", "values": [{"quantity": "barrier, for a part of the step", "definition": "The energy of the saddle less that of the surface before the step. The path itself starts 0.45 eV above the latter, and no barrier between those two was calculated.", "eV": null}, {"quantity": "reverse barrier, for a part of the step, with further reactions", "definition": "The energy of the saddle less that of the path's end. It isn't that of the equation as written, since other bonds have changed too (in the path's end, As4–As6 parted).", "eV": null}, {"quantity": "reaction energy, with further reactions", "definition": "The energy of the products apart less that of the surface before the step. It's negative where the step releases energy. The surface after was relaxed from this path's end, and may not be in its lowest form. It isn't that of the equation as written, since other bonds have changed too (in the surface after the step, As4–As6 parted).", "eV": {"r²SCAN+rVV10": 1.52, "HSE06-D3(BJ)": 1.63, "rev-vdW-DF2": 1.44, "RPBE": 0.64}, "agreement": "The slab's 3 methods with dispersion agree on the sign, and span 0.19 eV, or 12% of r²SCAN+rVV10's value. RPBE, without dispersion, has the same sign as r²SCAN+rVV10.", "zero_point_term_to_add_eV": {"r²SCAN+rVV10": -0.19}}, {"quantity": "reaction energy to the lowest product found", "definition": "The same equation's energy, to the lowest product of a separate search over sites and conformers, which a learned potential proposed and DFT relaxed. No path to that product was calculated. This case's series take this value. Its route or site, before it relaxed: the group's β H atom goes to the As atom that bore the alkyl. In it As4 is bonded to H136, As6, Ga13 and Ga14; H136 is bonded to As4.", "eV": {"r²SCAN+rVV10": 1.46, "HSE06-D3(BJ)": 1.57, "rev-vdW-DF2": 1.31, "RPBE": 0.55}, "agreement": "The slab's 3 methods with dispersion agree on the sign, and span 0.26 eV, or 18% of r²SCAN+rVV10's value. RPBE, without dispersion, has the same sign as r²SCAN+rVV10."}, {"quantity": "reaction energy before anything leaves, with further reactions", "definition": "The energy of the path's end less that of the surface before the step. It isn't that of the equation as written, since other bonds have changed too (in the path's end, As4–As6 parted).", "eV": {"r²SCAN+rVV10": 1.22, "HSE06-D3(BJ)": 1.24, "rev-vdW-DF2": 1.17, "RPBE": 0.82}, "agreement": "The slab's 3 methods with dispersion agree on the sign, and span 0.07 eV, or 6% of r²SCAN+rVV10's value. RPBE, without dispersion, has the same sign as r²SCAN+rVV10.", "zero_point_term_to_add_eV": {"r²SCAN+rVV10": -0.16}}, {"quantity": "desorption energy of what leaves, with further reactions", "definition": "The energy of the products apart less that of the path's end. It includes the surface's relaxation afterwards, and no barrier to it was searched for. It isn't that of the equation as written, since other bonds have changed too (in the surface after the step, As4–As6 parted; in the path's end, As4–As6 parted).", "eV": {"r²SCAN+rVV10": 0.3, "HSE06-D3(BJ)": 0.39, "rev-vdW-DF2": 0.27, "RPBE": -0.18}, "agreement": "The slab's 3 methods with dispersion agree on the sign, and span 0.12 eV, or 40% of r²SCAN+rVV10's value. RPBE, without dispersion, has the opposite sign to r²SCAN+rVV10.", "zero_point_term_to_add_eV": {"r²SCAN+rVV10": -0.03}}], "notes": ["Where two minima follow each other on the path, the saddle between them wasn't located. They can differ in conformation or in bonding.", "No rate is given, since the barrier or the vibrations that were calculated don't support one."], "states": {"about": "All of these are r²SCAN+rVV10's, unless a key names another method. An atom's number is its place in the cell, and a bonded neighbour is any atom within about 1.3 times the sum of the covalent radii, which at a saddle can be a mere contact. Energies count from the surface before the step, with any arriving gas far away. An imaginary wavenumber is from DFT's curvature along a direction that the optimiser's model gave, so its size is a lower limit. Stiff vibrations are the harmonic ones above 1300 cm⁻¹, of the atoms around the reacting bonds alone. Bader's charges are left out where their basins were doubtful, and on a slab with covalent bonds between like atoms, where their signs can mislead. Löwdin's are on another scale, and are too positive by the electrons that their orbitals miss, as their mean shows. Atoms' moments are Hirshfeld's. A slab's gap and edges are those of the whole thin slab at its k-points, surface states and underside included, so they aren't the material's own. Those points omit Γ, so they can overstate even the slab's gap, and serve only to compare states. Where a molecule has no bound empty level, its LUMO is a state of its box. The dipole is the whole cell's, and is positive where its positive end is on top.", "in_order": [{"state": "the surface before the step", "is": "a minimum", "energy_eV": 0.0, "lengths_Å": {"H128–As4": 3.0, "C126–H128": 1.09, "As4–C125": 2.02, "As4–C126": 2.82}, "bonded_neighbours_Å": {"As4": "C125 2.02, As6 2.48, Ga13 2.51, Ga14 2.52", "C125": "C134 1.52, C130 1.52, C126 1.52, As4 2.02", "C126": "H128 1.09, H129 1.09, H127 1.09, C125 1.52", "H128": "C126 1.09"}, "loewdin_charges_e": {"As4": 0.3, "C125": -0.01, "C126": -0.44, "H128": 0.18, "mean of all atoms": 0.03}, "moments_muB": {"cell": 1.0, "Ga14": 0.47}, "gap_eV": {"r²SCAN+rVV10": 0.85, "HSE06-D3(BJ)": 1.14}, "band_edges_from_the_vacuum_eV": {"r²SCAN+rVV10": {"highest_filled": -4.64, "lowest_empty": -3.78}, "HSE06-D3(BJ)": {"highest_filled": -4.74, "lowest_empty": -3.6}}, "dipole_e_Å": -0.35}, {"state": "the path's start", "is": "a minimum", "energy_eV": 0.45, "lengths_Å": {"H128–As4": 3.14, "C126–H128": 1.09, "As4–C125": 2.04, "As4–C126": 2.95}, "other_bonds_since_the_reactants": "As4–As6 parted"}, {"state": "intermediate 1", "is": "a minimum", "energy_eV": 0.94, "lengths_Å": {"H128–As4": 3.36, "C126–H128": 1.11, "As4–C125": 3.88, "As4–C126": 4.1}}, {"state": "the saddle", "is": "a saddle", "energy_eV": 1.78, "lengths_Å": {"H128–As4": 1.76, "C126–H128": 1.46, "As4–C125": 3.79, "As4–C126": 3.18}, "angles_deg": {"C126–H128–As4": 163, "C125–As4–H128": 20, "C126–As4–H128": 8}, "imaginary_wavenumber_per_cm": 976, "bonded_neighbours_Å": {"As4": "H128 1.76, Ga14 2.37, Ga13 2.48, As6 3.04", "C125": "C126 1.37, C130 1.49, C134 1.49", "C126": "H129 1.09, H127 1.09, C125 1.37", "H128": "As4 1.76"}, "loewdin_charges_e": {"As4": -0.07, "C125": 0.17, "C126": -0.36, "H128": 0.11, "mean of all atoms": 0.03}, "moments_muB": {"cell": 1.0, "As6": 0.48, "C125": 0.19}, "gap_eV": {"r²SCAN+rVV10": 0.86, "HSE06-D3(BJ)": 1.18}, "dipole_e_Å": -0.19}, {"state": "the path's end", "is": "a minimum", "energy_eV": 1.22, "lengths_Å": {"H128–As4": 1.53, "C126–H128": 3.18, "As4–C125": 3.56, "As4–C126": 3.8}, "bonded_neighbours_Å": {"As4": "H128 1.53, Ga14 2.37, Ga13 2.49", "C125": "C126 1.33, C134 1.50, C130 1.50", "C126": "H127 1.08, H129 1.08, C125 1.33", "H128": "As4 1.53"}, "loewdin_charges_e": {"As4": -0.04, "C125": 0.11, "C126": -0.35, "H128": 0.02, "mean of all atoms": 0.03}, "moments_muB": {"cell": 1.0, "As6": 0.75}, "gap_eV": {"r²SCAN+rVV10": 0.82, "HSE06-D3(BJ)": 1.29}, "dipole_e_Å": -0.69, "other_bonds_since_the_reactants": "As4–As6 parted"}, {"state": "the surface after the step", "is": "a minimum", "lengths_Å": {"H128–As4": 1.53}, "stiff_vibrations_per_cm": [2104], "bonded_neighbours_Å": {"As4": "H128 1.53, Ga14 2.37, Ga13 2.49", "H128": "As4 1.53"}, "loewdin_charges_e": {"As4": -0.05, "H128": 0.02, "mean of all atoms": 0.03}, "moments_muB": {"cell": 1.0, "As6": 0.75}, "gap_eV": {"r²SCAN+rVV10": 0.83, "HSE06-D3(BJ)": 1.3}, "band_edges_from_the_vacuum_eV": {"r²SCAN+rVV10": {"highest_filled": -5.35, "lowest_empty": -4.53}, "HSE06-D3(BJ)": {"highest_filled": -5.57, "lowest_empty": -4.26}}, "dipole_e_Å": -0.83, "other_bonds_since_the_reactants": "As4–As6 parted"}, {"state": "the leaving gas", "is": "a molecule of C₄H₈", "bonded_neighbours_Å": {"C125": "C126 1.33, C130 1.50, C134 1.50", "C126": "H129 1.08, H127 1.08, C125 1.33"}, "loewdin_charges_e": {"C125": 0.1, "C126": -0.36, "mean of all atoms": 0.04}, "homo_lumo_gap_eV": {"r²SCAN+rVV10": 5.8, "HSE06-D3(BJ)": 6.17}}]}, "structures": {"about": "Positions in Å of the reacting groups and the atoms that hold them, with the vacuum along +z. The slab is periodic in its plane, so two bonded atoms may be printed a cell apart. The minima and saddles are r²SCAN+rVV10's.", "the path's start": "As4 7.99 6.67 15.57; As6 7.99 9.89 15.71; Ga13 6.04 6.15 14.12; Ga14 9.48 6.02 13.83; C125 8.04 5.33 17.11; C126 6.87 4.36 17.02; H127 5.91 4.87 17.07; H128 6.91 3.77 16.10; H129 6.92 3.66 17.86; C130 9.37 4.60 17.10; H131 10.21 5.29 17.15; H132 9.43 3.93 17.97; H133 9.48 3.97 16.21; C134 7.91 6.20 18.36; H135 7.92 5.55 19.25; H136 8.73 6.91 18.45; H137 6.97 6.76 18.37", "the saddle": "As4 7.98 6.62 15.62; As6 7.99 9.66 15.69; Ga13 6.06 6.17 14.11; Ga14 9.46 6.03 13.86; C125 7.91 4.39 18.68; C126 7.10 4.28 17.58; H127 6.13 4.77 17.59; H128 7.69 5.22 16.64; H129 7.17 3.40 16.95; C130 9.17 3.60 18.79; H131 9.30 3.20 19.80; H132 9.20 2.78 18.07; H133 10.03 4.26 18.61; C134 7.71 5.48 19.68; H135 7.80 5.10 20.70; H136 8.50 6.24 19.57; H137 6.75 5.97 19.57", "the path's end": "As4 8.02 6.07 15.68; As6 7.98 9.99 15.70; Ga13 6.07 6.09 14.14; Ga14 9.48 5.99 13.82; C125 6.44 4.84 18.62; C126 5.69 4.03 17.87; H127 4.68 4.30 17.59; H128 8.02 4.55 15.78; H129 6.05 3.06 17.55; C130 7.83 4.46 19.04; H131 7.90 4.43 20.13; H132 8.13 3.50 18.63; H133 8.55 5.22 18.71; C134 5.96 6.18 19.09; H135 5.99 6.24 20.18; H136 6.62 6.97 18.71; H137 4.95 6.38 18.75"}, "notes_on_the_results": {"doubts": ["As relaxed, the path's start differs from the surface as it was built and described: it has lost 1 As–As bond.", "As4–C125 parted between the path's start and intermediate 1, where no saddle was located, so the saddles given are those of other parts of the step.", "The path's start lies 0.45 eV above the surface before the step. No path up to it was converged, so a higher saddle may lie there.", "Intermediate 1 lies 0.49 eV above the path's start. No path up to it was converged, so a higher saddle may lie there.", "By the path's start, As4–As6 parted too. The equation doesn't show that, and the energies include it."]}, "run_times": ["relaxations with the learned potential PET-MAD and D3(BJ) (137 atoms): 94 s on 8 vCPUs (AMD EPYC).", "search for the step's paths with the learned potential PET-MAD and D3(BJ) (137 atoms): 4,422 s on 16 vCPUs (AMD EPYC).", "a run of our DFT code that needed more memory, 8 runs (125 to 137 atoms): 327 to 853 s each on 16 vCPUs (AMD EPYC, Intel Xeon, Intel Xeon Platinum 8375C).", "r²SCAN+rVV10 relaxation in our DFT code, with the learned potential PET-MAD choosing the steps, 3 runs (125 to 137 atoms): 395 to 789 s each on 32 vCPUs (AMD EPYC, Intel Xeon).", "r²SCAN+rVV10 single point in our DFT code, with a search for lower electronic states, 7 runs (125 to 137 atoms): 667 to 1,555 s each on 16 vCPUs (Intel Xeon).", "r²SCAN+rVV10 search for saddles and their ends in our DFT code, with the learned potential PET-MAD choosing the steps (137 atoms): 29,800 s on 32 vCPUs (AMD EPYC).", "search for the lowest product with the learned potential PET-MAD and D3(BJ) (137 atoms): 281 s on 16 vCPUs (AMD EPYC).", "r²SCAN+rVV10 relaxation of a molecule in our DFT code, with the learned potential PET-MAD choosing the steps (12 atoms): 23 s on 8 vCPUs (AMD EPYC).", "r²SCAN+rVV10 single point of a molecule in our DFT code, with a search for lower electronic states (12 atoms): 213 s on 8 vCPUs (Intel Xeon).", "rev-vdW-DF2 single point in our DFT code, with a search for lower electronic states, 2 runs (125 to 137 atoms): 284 to 410 s each on 16 vCPUs (AMD EPYC, Intel Xeon).", "RPBE single point in our DFT code, with a search for lower electronic states, 2 runs (125 to 137 atoms): 300 to 455 s each on 16 vCPUs (Intel Xeon).", "HSE06-D3(BJ) single point in our DFT code, with a search for lower electronic states, 2 runs (125 to 137 atoms): 40 to 46 s each on one H100.", "rev-vdW-DF2 single point of a molecule in our DFT code, with a search for lower electronic states (12 atoms): 23 s on 8 vCPUs (Intel Xeon).", "RPBE single point of a molecule in our DFT code, with a search for lower electronic states (12 atoms): 13 s on 8 vCPUs (Intel Xeon).", "HSE06-D3(BJ) single point of a molecule in our DFT code, with a search for lower electronic states (12 atoms): 27 s on 8 vCPUs (Intel Xeon).", "rev-vdW-DF2 single points on 3 structures in our DFT code, with a search for lower electronic states (137 atoms): 811 s on 16 vCPUs (AMD EPYC).", "RPBE single points on 3 structures in our DFT code, with a search for lower electronic states (137 atoms): 900 s on 16 vCPUs (Intel Xeon).", "HSE06-D3(BJ) single points on 3 structures in our DFT code, with a search for lower electronic states (137 atoms): 120 s on one H100.", "r²SCAN+rVV10 force constants by finite differences in our DFT code, 4 runs (125 to 137 atoms): 1,028 to 3,774 s each on 32 vCPUs (AMD EPYC, Intel Xeon).", "r²SCAN+rVV10 force constants by finite differences in our DFT code (12 atoms): 271 s on 8 vCPUs (Intel Xeon)."]}